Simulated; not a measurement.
{"formula": "Rb(UO2)2(C2O4)2(OH)·2H2O", "space_group": "P2_1/m", "property": "magnetic ground state among collinear orders", "method": {"name": "r²SCAN+U (U = 1 eV on uranium)", "program": "dft", "known_error": "On oxides and halides of Ce and uranium we have tested it on only two measured magnets, which are too few to give its error."}, "notes": ["The values leave out spin–orbit coupling.", "In our tests on UO₂, CeO₂ and CeF₃, the gap in r²SCAN+U was about 1 to 3 eV too narrow (against the measured gaps in Chen and Kaltsoyannis, J. Phys. Chem. C 126, 11426, 2022; Lukens et al., Chemical Science, 2023; and Itoh et al., Journal of Luminescence, 2009).", "With spin–orbit coupling a gap in r²SCAN+U is usually too narrow, so it needn't be nearer the real one than the gap without."], "caution": "Some of these results are doubtful; see the notes after them.", "values": {"magnetic_order": "none", "kind_of_order_is_decided_in_this_method": true, "net_moment_μB_per_formula_unit": 0.0}, "structure": {"cell": {"a": 5.619, "b": 13.567, "c": 9.714, "beta": 95.76}, "sites": [["Rb", "2e", 0.0986, 0.25, 0.0899], ["U", "4f", 0.2854, 0.5892, 0.2622], ["H", "2e", 0.1172, 0.25, 0.4663], ["H", "2e", 0.363, 0.25, 0.3981], ["H", "2e", 0.4681, 0.25, 0.6231], ["H", "4f", 0.2938, 0.6942, 0.6439], ["C", "4f", 0.0187, 0.5478, 0.5416], ["C", "4f", 0.4549, 0.0514, 0.0173], ["O", "2e", 0.2885, 0.25, 0.4839], ["O", "2e", 0.6093, 0.25, 0.6939], ["O", "2e", 0.644, 0.25, 0.3008], ["O", "4f", 0.0163, 0.6285, 0.166], ["O", "4f", 0.0653, 0.052, 0.3444], ["O", "4f", 0.1325, 0.6153, 0.4878], ["O", "4f", 0.3248, 0.0565, 0.1145], ["O", "4f", 0.4424, 0.05, 0.6468], ["O", "4f", 0.4814, 0.6217, 0.0541]], "relaxed_in": "r²SCAN+U (U = 1 eV on uranium)", "starting_structure": "a calculated one from the Materials Project"}, "ground_state": {"method": "r²SCAN+U", "program": "dft", "energy_above_hull_meV_per_atom": 67}, "notes_on_the_results": {"notes": ["The crystal's relaxation moved far from the starting structure.", "No moments survive from a start with parallel spins.", "The ground state's band edges weren't searched for again with spin–orbit coupling, so its gap with that may be too wide."]}}